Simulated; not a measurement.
{"formula": "Tl4Mg3MnF12", "space_group": "Im-3m", "property": "band gap", "method": {"name": "HSE06, without phonons or spin–orbit coupling, but for the values that name the coupling", "program": "dft", "known_error": "In our tests on 44 magnetic insulators of 3d metals, HSE06 missed the measured gap, mostly an edge of absorption, by 0.7 eV on average, and was usually too wide."}, "notes": ["Whether the gap is direct is left open, since the calculated cell is nearly 4 copies of a smaller one, whose bands it folds together.", "Excitations within a partly filled d shell can absorb light far below this gap.", "That is with the moments along c, and is only an estimate, since a magnet's band edges may be other states in the two methods.", "The remaining notes are on the crystal's structure and ground state.", "r²SCAN+U can choose the wrong magnetic order, or give one to a crystal that really has none."], "caution": "The crystal's structure or ground state is in some doubt; see the notes after the results.", "structure": {"cell": {"a": 8.241}, "sites": [["Tl", "8c", 0.25, 0.25, 0.25], ["Mg", "6b", 0, 0.5, 0.5], ["Mn", "2a", 0, 0, 0], ["F", "12d", 0.25, 0, 0.5], ["F", "12e", 0.2588, 0, 0]], "relaxed_in": "r²SCAN+U (U = 1.7 eV on Mn)", "starting_structure": "a calculated one from the Alexandria database"}, "values": {"band_gap_eV": 4.94, "gap_type": null, "least_direct_gap_eV": null, "band_gap_with_spin_orbit_eV": 4.75, "sizes_of_the_largest_moments_within_atomic_spheres_μB": {"Mn": 4.3}}, "ground_state": {"method": "r²SCAN+U", "program": "dft", "energy_above_hull_meV_per_atom": 2, "band_gap_eV": 3.93, "band_gap_with_spin_orbit_eV": 3.74, "magnetic_order": "ferromagnetic", "kind_of_order_is_decided_in_this_method": false}, "notes_on_the_results": {"notes": ["The gap with spin–orbit coupling is HSE06's, less the 0.19 eV that the coupling takes from the gap in r²SCAN+U on this structure.", "The remaining notes are on the crystal's structure and ground state.", "The magnetic order is undecided, since the lowest states are too close to rank with confidence. The spins lie 7.1 Å or more apart and hardly couple, so they would be paramagnetic at all but the lowest temperatures.", "The gap depends on the order: in r²SCAN+U and on the same k-points, another state, with opposed spins and no net moment, has a gap that is 0.09 eV wider."]}, "run_times": {"this_property": ["HSE06 single point with band energies (20 atoms, 3×3×3 k-mesh, bands at 3 k-points, spin-polarised): 31 s on 16 vCPUs (Intel Xeon)."]}}